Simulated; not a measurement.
{"formula": "NaSr2IO6", "space_group": "P2_1/c", "property": "spin–orbit splittings at the band edges", "method": {"name": "r²SCAN with spin–orbit coupling", "program": "dft", "known_error": "In our tests on 11 semiconductors with no atom heavier than tellurium, r²SCAN's split-off energies were typically 5% under the measured ones (in Carrier and Wei, arXiv:cond-mat/0403409), while its gaps are usually too narrow, and its spin splittings have had only one test against measurement (Sakano et al., arXiv:1205.3005)."}, "notes": ["The bands, and so the gap, were made self-consistent with spin–orbit coupling, with no atom moved.", "The crystal has an inversion, which with time reversal keeps every level twofold, so no band's spins are split.", "Coordinates of k are in the reciprocal axes of the conventional cell.", "The remaining notes are on the crystal's structure and ground state.", "The gap in r²SCAN is typically 20 to 30% too narrow, by our tests."], "values": {"r²SCAN_gap_without_the_coupling_eV": 3.59, "r²SCAN_gap_with_the_coupling_eV": 3.6, "valence_top_at": "zone-boundary point k = (0.5, 0.5, −0.5)", "conduction_bottom_at": "Γ", "valence_spin_splitting_meV": 0, "valence_spin_splitting_coefficient_α_eV_Å": 0, "conduction_spin_splitting_meV": 0, "conduction_spin_splitting_coefficient_α_eV_Å": 0}, "structure": {"cell": {"a": 5.753, "b": 5.814, "c": 9.958, "beta": 125.25}, "sites": [["Na", "2a", 0, 0, 0], ["Sr", "4e", 0.2567, 0.0376, 0.7492], ["I", "2d", 0.5, 0, 0.5], ["O", "4e", 0.203, 0.0211, 0.2752], ["O", "4e", 0.274, 0.6891, 0.0348], ["O", "4e", 0.3568, 0.2386, 0.0413]], "relaxed_in": "r²SCAN", "starting_structure": "a calculated one from the Materials Project"}, "ground_state": {"method": "r²SCAN", "program": "dft", "energy_above_hull_meV_per_atom": 0, "magnetic_order": "none"}, "notes_on_the_results": {"notes": ["Without the coupling, neither edge is a threefold level that lies clear of the other bands, so no split-off energy is given.", "The remaining notes are on the crystal's structure and ground state.", "An estimate puts this formula's other structure higher. It rests on a stored DFT result in the DFT code's r²SCAN+rVV10, shifted by a fit to the scale of the DFT code's r²SCAN. Only the shift depends on a structure that a learned potential relaxed."]}, "run_times": {"this_property": ["r²SCAN+SOC single point with band energies (20 atoms, 36 k-points, with a search for the band edges over many further k-points): 17 s on 16 vCPUs (AMD EPYC)."]}}